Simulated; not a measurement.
{"property": "how strain changes a point defect's energies", "host": "B2 RuAl", "formula": "RuAl", "defect": "Y on a site of Al", "symbol": "Y_Al", "method": "Plane-wave PAW DFT, in a supercell of 128 sites with 6×6×6 k-points, Methfessel–Paxton smearing of 0.2 eV and the defect's own symmetry, at 0 K and without vibrations, dispersion or spin–orbit coupling. It started on that site and was rattled and relaxed, and no other site was searched. PBEsol relaxed the atoms to 0.005 eV/Å without strain, and to 0.01 at each strain of the series. r²SCAN and RPBE each moved the atoms again, without strain. Each method has its own lattice and elastic constants, and its cutoff's middle is 390 eV in PBEsol, 450 eV in r²SCAN and 390 eV in RPBE. Each relaxed cell was searched for lower electronic states of that symmetry. A strained one starts from the unstrained structure and magnetic order, so another form may come lower under strain. Dipoles come from the stress less the perfect supercell's, averaged over the defect's own symmetry.", "known_error": "On about 4×4×4 k-points the main method (PBEsol, or RPBE in Fe, Co and Ni) missed 63 measured volumes of solutes and vacancies in elemental metals by just over 25% of their mean size on average, with every clear sign right, which narrowly fails a mark that was set beforehand. It was worst in iron and for both vacancies that were checked, whose contractions came out about twice the measured ones. No compound was checked. The series' departures from straight lines depend on the k-mesh, and are unsure.", "definitions": "Strain and stress are positive in tension. The conventional cell's a lies along x and its b in the plane of x and y, and tensors are listed as xx, yy, zz, yz, xz and xy. The elastic dipole is minus the formation energy's slope in the strain, with the atoms' chemical potentials fixed. The relaxation volume is that energy's slope in the pressure, where 1 Å³ is 6.24 meV/GPa. It's the crystal's change of volume at a fixed number of sites. An atom's listed neighbours are only its nearest, and may leave out bonds that are over about a tenth longer. Under biaxial strain the crystal is a film on the named plane with a free face, and under uniaxial stress a bar along the named direction with free sides, both by linear elasticity.", "notes": [], "host_crystal": {"space_group": "Pm-3m", "a_b_c_Å": {"PBEsol": [2.976, 2.976, 2.976], "r²SCAN": [2.983, 2.983, 2.983], "RPBE": [3.021, 3.021, 3.021]}, "volume_per_atom_Å3": {"PBEsol": 13.18, "r²SCAN": 13.27, "RPBE": 13.79}, "bulk_modulus_GPa": {"PBEsol": 219, "r²SCAN": 221, "RPBE": 194}, "elastic_constants_in_PBEsol_GPa": {"C11": 337, "C12": 160, "C44": 136}}, "structure_in_PBEsol": {"point_group_within_0.04_Å": "m-3m", "in_words": "One Y has 8 Ru at 2.70 Å and 6 Al at 3.00 Å, and lies on a site of Al, which in the perfect crystal has 8 neighbours at a mean 2.58 Å.", "nearest_atoms_Å": ["Y 0.00 0.00 0.00", "Ru -1.56 -1.56 -1.56", "Ru -1.56 -1.56 1.56", "Ru 1.56 -1.56 -1.56", "Ru 1.56 -1.56 1.56", "Ru -1.56 1.56 -1.56", "Ru -1.56 1.56 1.56", "Ru 1.56 1.56 -1.56", "Ru 1.56 1.56 1.56", "Al 0.00 0.00 3.00", "Al 3.00 0.00 0.00", "Al 0.00 0.00 -3.00", "Al 0.00 3.00 0.00", "Al -3.00 0.00 0.00", "Al 0.00 -3.00 0.00"]}, "Bader_charges_and_volumes_in_PBEsol": "Y +1.30 e and 12.0 Å³; the perfect host's Al +1.95 e and 5.3 Å³; the perfect host's Ru -1.95 e and 21.1 Å³", "elastic_dipole_eV": {"PBEsol": [15.6, 15.6, 15.6, 0.0, 0.0, 0.0], "r²SCAN": [16.9, 16.9, 16.9, 0.0, 0.0, 0.0], "RPBE": [15.6, 15.6, 15.6, 0.0, 0.0, 0.0]}, "relaxation_volume_Å3": {"PBEsol": 11.4, "r²SCAN": 12.3, "RPBE": 12.9}, "slopes_of_the_formation_energy": {"meV_per_%_of_biaxial_strain": {"(0 0 1)": {"PBEsol": -164, "r²SCAN": -182, "RPBE": -166}}, "meV_per_%_of_strain_under_uniaxial_stress": {"[1 0 0]": {"PBEsol": -56, "r²SCAN": -62, "RPBE": -56}}}, "agreement_of_the_methods": "Each of the defect's volumes and slopes has 3 methods. Of the 3 that aren't close to zero, they agree on every sign, and their range is a median 11% of the largest size.", "series_in_PBEsol": {"hydrostatic_pressure": {"volume_change_%": [-1.5, 0.0, 1.5], "pressure_GPa": [3.41, 0.0, -3.17], "defect": {"change_in_formation_energy_meV": [238, 0, -232], "mean_distance_from_Y_to_its_8_nearest_Ru_Å": [2.679, 2.696, 2.714]}}, "biaxial_strain_on_(0 0 1)": {"strain_%": [-2.0, -1.0, 0.0, 1.0, 2.0], "stress_GPa": [-7.35, -3.56, 0.0, 3.35, 6.53], "volume_change_per_unit_strain": 1.05, "defect": {"change_in_formation_energy_meV": [347, 169, 0, -160, -309], "mean_distance_from_Y_to_its_8_nearest_Ru_Å": [2.673, 2.684, 2.696, 2.709, 2.722]}}, "uniaxial_stress_along_[1 0 0]": {"strain_%": [-1.0, 0.0, 1.0], "stress_GPa": [-2.4, 0.0, 2.28], "volume_change_per_unit_strain": 0.36, "defect": {"change_in_formation_energy_meV": [57, 0, -54], "mean_distance_from_Y_to_its_8_nearest_Ru_Å": [2.692, 2.696, 2.7]}}}, "run_times": ["PBEsol relaxation, in the DFT code (128 atoms): 55 s on 32 vCPUs (AMD EPYC 9755).", "PBEsol relaxation and search for lower states of the perfect supercell, in the DFT code (128 atoms): 69 s on 32 vCPUs (AMD EPYC).", "PBEsol relaxation and search for lower states, in the DFT code (128 atoms): 296 s on 32 vCPUs (Intel Xeon).", "PBEsol relaxations and searches for lower states under strain of the perfect supercell, in the DFT code, 3 runs (128 atoms): 167 to 805 s each on 32 vCPUs (AMD EPYC).", "PBEsol relaxations and searches for lower states under strain, in the DFT code, 3 runs (128 atoms): 443 to 1,962 s each on 32 vCPUs (Intel Xeon).", "r²SCAN relaxation and search for lower states of the perfect supercell, in the DFT code (128 atoms): 114 s on 32 vCPUs (AMD EPYC).", "r²SCAN relaxation and search for lower states, in the DFT code (128 atoms): 527 s on 32 vCPUs (AMD EPYC).", "RPBE relaxation and search for lower states of the perfect supercell, in the DFT code (128 atoms): 80 s on 32 vCPUs (AMD EPYC).", "RPBE relaxation and search for lower states, in the DFT code (128 atoms): 344 s on 32 vCPUs (Intel Xeon)."]}